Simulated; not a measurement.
{"material": "amorphous Y₀.₇Pr₀.₃O₁.₅ on monolayer MoS₂", "family": "amorphous insulators on monolayer channels", "design": {"channel": "MoS2", "host": "Y", "guest": "Pr", "share": 0.3, "nitrogen": 0}, "what": "one cell of amorphous Y₀.₇Pr₀.₃O₁.₅", "formula": "Pr12Y28O60", "method": "Quenched from the melt with the learned potential PET-MAD, which also gave the vibrations, and relaxed with its cell in r²SCAN (our DFT code). The gap with vibrations is from one snapshot, so its difference from the gap at rest is noisy. A gap is at Γ. It passes over one filled level for every 20 anions, and up to as many empty ones that are spread over fewer than ten atoms. The optical permittivity is from r²SCAN in VASP.", "check_against_measurements": {"summary": "This method failed its check, against 20 barriers for holes by photoemission on MoS₂ and WS₂ of one or more layers. A change of insulator was 1.31 eV off (root mean square), where 0.5 was allowed and predicting no change gives 1.28. The values were 1.0 eV off, and the worst, one each of TiO₂ and ZnO, 2.5 eV. Three changes of channel on silica were 0.95 eV off, against 0.57. Six conduction edges by internal photoemission were from 0.4 eV too low to 1.4 eV too high. These figures are from before hydrogen was tethered to the anions in the melt. The channel's gap, which the barrier for electrons subtracts, is unchecked, as are the density, the permittivity and the bonds.", "properties": {}}, "known_limit": "Where our DFT code holds a lanthanide's 4f shell in the core, it uses pslibrary's PAW files with an added f projector. That projector was set by agreement with VASP, so a repeat in VASP isn't wholly independent.", "caveats": ["The learned potential treated Pr as La. DFT has Pr with its 4f shell in the core, so the edges leave out any 4f levels.", "By our own rule, a cell is partly crystallised if its cations' strongest Bragg peak is over half a perfect crystal's. Glassy ones have 0.15 to 0.4 of it, and some lie between.", "The hybrid's gaps of these glasses can miss those of real films by about 2 eV either way. Silica's is 9.9 eV against a measured 8.9 (Afanas'ev and Stesmans, 2000)."], "quench_ps": 13.8, "partly_crystallised": false, "density_g_cm3": 5.391, "optical_permittivity_zz": 3.978, "gap_ev": {"r2scan": 3.902, "hse06": 4.84, "dielectric_dependent_pbe0": 5.584, "dielectric_dependent_pbe0_with_vibrations": 5.54}, "cations": {"Pr": {"anions_around": 6.5, "median_bond_angstrom": 2.451}, "Y": {"anions_around": 6.036, "median_bond_angstrom": 2.27}}, "largest_force_left_ev_angstrom": 0.035, "structure_from_learned_potential": {"lattice_angstrom": [[11.694, 0.0, 0.0], [0.0, 11.694, 0.0], [0.0, 0.0, 11.694]], "sites_fractional": [["O", 0.9456, 0.32, 0.4433], ["Pr", 0.2924, 0.1026, 0.1598], ["Y", 0.5678, 0.7859, 0.3735], ["O", 0.3126, 0.3569, 0.9748], ["Pr", 0.0561, 0.8478, 0.3112], ["O", 0.8792, 0.6504, 0.1798], ["Y", 0.0719, 0.1854, 0.378], ["Pr", 0.5124, 0.2967, 0.0184], ["O", 0.4997, 0.2404, 0.2254], ["Y", 0.1164, 0.6234, 0.8096], ["Y", 0.549, 0.239, 0.6675], ["O", 0.057, 0.563, 0.3852], ["O", 0.7583, 0.4352, 0.9045], ["O", 0.1618, 0.0483, 0.4997], ["O", 0.3147, 0.4794, 0.224], ["Y", 0.2849, 0.5321, 0.0354], ["O", 0.4475, 0.9324, 0.2651], ["O", 0.4613, 0.7343, 0.7214], ["Y", 0.112, 0.3075, 0.0467], ["O", 0.9368, 0.6318, 0.8831], ["O", 0.3271, 0.5525, 0.5025], ["Y", 0.536, 0.9129, 0.664], ["O", 0.4484, 0.9595, 0.8291], ["O", 0.9623, 0.0308, 0.2908], ["O", 0.1889, 0.9734, 0.7857], ["O", 0.916, 0.8492, 0.0446], ["O", 0.2805, 0.9353, 0.0226], ["O", 0.734, 0.1263, 0.2829], ["O", 0.4445, 0.8473, 0.5093], ["Y", 0.3235, 0.959, 0.4107], ["Y", 0.024, 0.6745, 0.0617], ["Y", 0.3234, 0.1015, 0.8645], ["O", 0.6942, 0.1915, 0.0099], ["O", 0.4565, 0.0821, 0.6083], ["O", 0.2013, 0.8028, 0.4559], ["O", 0.1513, 0.2444, 0.2167], ["Y", 0.5997, 0.0428, 0.9178], ["O", 0.4925, 0.2031, 0.8427], ["Y", 0.7479, 0.7969, 0.1444], ["Y", 0.8158, 0.011, 0.7113], ["O", 0.9063, 0.3403, 0.7282], ["O", 0.1311, 0.4763, 0.7019], ["O", 0.191, 0.7505, 0.6972], ["Y", 0.8346, 0.2632, 0.5819], ["Pr", 0.6636, 0.3071, 0.3242], ["O", 0.6922, 0.8983, 0.2961], ["Y", 0.2917, 0.1774, 0.5648], ["Y", 0.3283, 0.7163, 0.5808], ["Pr", 0.089, 0.903, 0.6184], ["O", 0.6842, 0.9632, 0.0696], ["Y", 0.7524, 0.5227, 0.0693], ["Y", 0.2344, 0.6057, 0.3403], ["O", 0.187, 0.3122, 0.4671], ["Y", 0.3277, 0.8157, 0.1611], ["O", 0.2989, 0.5839, 0.8541], ["O", 0.2128, 0.9475, 0.2576], ["Y", 0.5767, 0.0474, 0.2019], ["Y", 0.063, 0.4457, 0.5314], ["O", 0.5647, 0.4897, 0.0493], ["O", 0.4187, 0.3218, 0.5463], ["O", 0.7025, 0.692, 0.9907], ["O", 0.7191, 0.1738, 0.7283], ["Y", 0.8002, 0.7403, 0.5849], ["Pr", 0.851, 0.0918, 0.1118], ["O", 0.1657, 0.7105, 0.1909], ["O", 0.7738, 0.4356, 0.2343], ["Pr", 0.8549, 0.5649, 0.3584], ["O", 0.8926, 0.0875, 0.5538], ["Y", 0.3582, 0.333, 0.3536], ["Pr", 0.5384, 0.5023, 0.5394], ["Y", 0.8522, 0.5165, 0.7617], ["Pr", 0.5592, 0.608, 0.8571], ["Pr", 0.322, 0.8075, 0.8685], ["Y", 0.496, 0.5703, 0.2065], ["O", 0.1042, 0.5061, 0.0155], ["O", 0.645, 0.6701, 0.2354], ["O", 0.9167, 0.828, 0.452], ["O", 0.5184, 0.4485, 0.7369], ["Pr", 0.3121, 0.4059, 0.7553], ["O", 0.5196, 0.4473, 0.3508], ["O", 0.9371, 0.2535, 0.0353], ["Y", 0.8249, 0.2551, 0.8817], ["O", 0.2602, 0.2218, 0.7389], ["O", 0.1775, 0.1404, 0.9906], ["O", 0.6839, 0.9141, 0.8042], ["O", 0.4633, 0.0924, 0.0468], ["Pr", 0.075, 0.9669, 0.9435], ["O", 0.7048, 0.9119, 0.562], ["O", 0.3315, 0.1439, 0.3677], ["O", 0.1331, 0.7662, 0.939], ["O", 0.7275, 0.6607, 0.7482], ["Y", 0.8156, 0.7867, 0.8742], ["O", 0.4024, 0.7025, 0.3052], ["O", 0.9162, 0.8456, 0.7168], ["Y", 0.8111, 0.9891, 0.4117], ["O", 0.8953, 0.5645, 0.5777], ["O", 0.8939, 0.0623, 0.8798], ["O", 0.4037, 0.6858, 0.0471], ["O", 0.669, 0.6564, 0.4772], ["O", 0.6682, 0.3344, 0.5311]]}, "structure_after_r2scan": {"lattice_angstrom": [[11.484, 0.196, -0.293], [0.196, 11.811, 0.15], [-0.293, 0.15, 11.686]], "sites_fractional": [["O", 0.9449, 0.3134, 0.4469], ["Pr", 0.2932, 0.098, 0.1562], ["Y", 0.5666, 0.7882, 0.3751], ["O", 0.3128, 0.356, 0.9618], ["Pr", 0.0519, 0.8464, 0.3125], ["O", 0.8781, 0.6405, 0.1745], ["Y", 0.0766, 0.1917, 0.3673], ["Pr", 0.5108, 0.294, 0.0189], ["O", 0.4959, 0.2356, 0.2215], ["Y", 0.1177, 0.6347, 0.8033], ["Y", 0.5519, 0.2398, 0.6656], ["O", 0.0539, 0.5681, 0.3859], ["O", 0.7532, 0.441, 0.9006], ["O", 0.1625, 0.0593, 0.4975], ["O", 0.3144, 0.483, 0.2178], ["Y", 0.2944, 0.5289, 0.0266], ["O", 0.4446, 0.9322, 0.2643], ["O", 0.464, 0.74, 0.7293], ["Y", 0.1101, 0.3104, 0.0405], ["O", 0.9406, 0.6286, 0.8818], ["O", 0.3334, 0.5597, 0.5106], ["Y", 0.5362, 0.9124, 0.6671], ["O", 0.4434, 0.9638, 0.8275], ["O", 0.9598, 0.0323, 0.2925], ["O", 0.1796, 0.9787, 0.7867], ["O", 0.9184, 0.844, 0.0513], ["O", 0.2813, 0.9357, 0.0225], ["O", 0.731, 0.1221, 0.2858], ["O", 0.4447, 0.8465, 0.5103], ["Y", 0.3173, 0.9618, 0.4101], ["Y", 0.0276, 0.6688, 0.0642], ["Y", 0.3139, 0.1052, 0.8619], ["O", 0.6915, 0.1919, 0.01], ["O", 0.4634, 0.0836, 0.6075], ["O", 0.1962, 0.8165, 0.462], ["O", 0.1652, 0.2532, 0.2111], ["Y", 0.5949, 0.0455, 0.9163], ["O", 0.4898, 0.2072, 0.8382], ["Y", 0.7465, 0.7935, 0.1423], ["Y", 0.8174, 0.0083, 0.7226], ["O", 0.9101, 0.3354, 0.7401], ["O", 0.1312, 0.4874, 0.6979], ["O", 0.1944, 0.7629, 0.7007], ["Y", 0.8469, 0.2557, 0.5906], ["Pr", 0.6656, 0.3022, 0.3295], ["O", 0.697, 0.8927, 0.2976], ["Y", 0.2951, 0.1828, 0.5595], ["Y", 0.3275, 0.7219, 0.5854], ["Pr", 0.0827, 0.9162, 0.6137], ["O", 0.6832, 0.964, 0.0721], ["Y", 0.7526, 0.5181, 0.0698], ["Y", 0.2351, 0.5967, 0.3397], ["O", 0.1889, 0.3208, 0.4534], ["Y", 0.319, 0.8137, 0.1644], ["O", 0.3101, 0.5861, 0.8474], ["O", 0.2046, 0.9497, 0.2523], ["Y", 0.5771, 0.044, 0.2026], ["Y", 0.061, 0.4474, 0.5276], ["O", 0.5557, 0.4887, 0.0454], ["O", 0.4221, 0.3202, 0.5354], ["O", 0.6983, 0.6884, 0.9902], ["O", 0.7254, 0.174, 0.7304], ["Y", 0.8059, 0.7405, 0.5869], ["Pr", 0.8514, 0.0863, 0.1124], ["O", 0.1596, 0.7143, 0.2014], ["O", 0.763, 0.4358, 0.2394], ["Pr", 0.8372, 0.5709, 0.3575], ["O", 0.8992, 0.0757, 0.5683], ["Y", 0.3564, 0.3255, 0.3377], ["Pr", 0.5366, 0.4984, 0.5312], ["Y", 0.8581, 0.5123, 0.762], ["Pr", 0.5617, 0.5964, 0.8495], ["Pr", 0.3267, 0.8088, 0.8716], ["Y", 0.4996, 0.572, 0.2064], ["O", 0.1108, 0.5045, 0.0156], ["O", 0.6507, 0.6695, 0.2406], ["O", 0.9221, 0.8318, 0.4623], ["O", 0.5201, 0.4449, 0.7276], ["Pr", 0.3151, 0.4066, 0.7532], ["O", 0.5176, 0.4411, 0.3453], ["O", 0.9331, 0.2575, 0.0452], ["Y", 0.8209, 0.2558, 0.8869], ["O", 0.2543, 0.2267, 0.7281], ["O", 0.1707, 0.1412, 0.9884], ["O", 0.684, 0.9168, 0.8083], ["O", 0.4587, 0.095, 0.0417], ["Pr", 0.0774, 0.9604, 0.9459], ["O", 0.7049, 0.9101, 0.5639], ["O", 0.3283, 0.1415, 0.3641], ["O", 0.1406, 0.7581, 0.9457], ["O", 0.7292, 0.6604, 0.7452], ["Y", 0.8124, 0.7776, 0.874], ["O", 0.4042, 0.6975, 0.3092], ["O", 0.9212, 0.8429, 0.7274], ["Y", 0.8115, 0.9892, 0.4171], ["O", 0.8949, 0.561, 0.5777], ["O", 0.8922, 0.063, 0.8956], ["O", 0.3991, 0.6888, 0.053], ["O", 0.6713, 0.6537, 0.4774], ["O", 0.676, 0.3291, 0.5304]]}, "run_times": ["r²SCAN and HSE06 on the channel in our DFT code, 2 runs (3 to 12 atoms): 8 to 30 s each on 16 vCPUs (AMD EPYC, Intel Xeon).", "melt, quench and vibrations of the glass with PET-MAD, 6 runs (100 atoms): 1,886 to 2,289 s each on 4 vCPUs (AMD EPYC).", "r²SCAN relaxation of the glass in our DFT code, 6 runs (100 atoms): 121 to 597 s each on 16 vCPUs (AMD EPYC, Intel Xeon).", "levels of the glass in our DFT code, once with HSE06 and twice with dielectric-dependent PBE0, 6 runs (100 atoms): 239 to 420 s each on 16 vCPUs (AMD EPYC, Intel Xeon).", "melt and quench of the film with PET-MAD, 16 runs (112 atoms): 1,310 to 2,266 s each on 4 vCPUs (AMD EPYC).", "relaxation of the sheet on the film with PET-MAD and D3, 16 runs (148 atoms): 244 to 1,147 s each on 4 vCPUs (AMD EPYC, Intel Xeon).", "r²SCAN+rVV10 relaxation of the stack in our DFT code, 16 runs (148 atoms): 97 to 391 s each on 16 vCPUs (AMD EPYC, Intel Xeon)."]}